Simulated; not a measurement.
{"formula": "Y3Co2Ge4", "space_group": "C2/m", "property": "magnetic ground state among collinear orders", "method": {"name": "r²SCAN", "program": "dft", "known_error": "On metals of V to Ni other than oxides and halides in our tests, it told rightly whether a magnet has a net moment or is an antiferromagnet in 82 of 96, made strong magnets' net moments 14% too large on average, and gave moments to 13 of 22 that have no magnetic order. Its competing phases and elements may have used one too. Put on one zero, their energies agreed within 0.13 meV per atom in nine of ten, but about one magnetic run in fifty ended in another state."}, "notes": ["The moments are spins alone, and a site's is that within a sphere whose radius is about 0.4 of its atom's shortest bond.", "A label such as Y2 counts that element's sites, in the structure's order.", "r²SCAN puts the magnetic metals Cr, Fe and Co too low in energy beside many of their compounds, so one that has been made can seem unstable, most of all where that element is among its competing phases.", "r²SCAN can give a metal moments that are too large, or that the real one lacks, and can choose the wrong order."], "caution": "Some of these results are doubtful; see the notes after them.", "structure": {"cell": {"a": 10.63, "b": 4.159, "c": 8.05, "beta": 107.89}, "sites": [["Y", "2a", 0, 0, 0], ["Y", "4i", 0.3753, 0, 0.3081], ["Co", "4i", 0.3111, 0, 0.6339], ["Ge", "4i", 0.098, 0, 0.4007], ["Ge", "4i", 0.29, 0, 0.9206]], "relaxed_in": "r²SCAN", "starting_structure": "a calculated one from the Materials Project"}, "values": {"magnetic_order": "antiferromagnetic", "kind_of_order_is_decided_in_this_method": true, "net_moment_μB_per_formula_unit": 0.0, "site_moments_μB": {"Y2": [0.03, -0.03], "Co": [1.21, -1.21]}, "list_of_orders": [{"order": "the ground state's order (spins opposed in half of the Co–Co pairs at 3.06 Å, all at 5.04 Å and all at 5.94 Å)", "energy_meV_per_magnetic_atom": -12.2}, {"order": "spins opposed in none of the Co–Co pairs at 3.06 Å, all at 5.04 Å and none at 5.94 Å", "energy_meV_per_magnetic_atom": -11.1}, {"order": "spins opposed in half of the Co–Co pairs at 3.06 Å, none at 5.04 Å and all at 5.94 Å", "energy_meV_per_magnetic_atom": -6.2}, {"order": "spins opposed in half of the Co–Co pairs at 3.06 Å, all at 5.04 Å and none at 5.94 Å", "energy_meV_per_magnetic_atom": -1.7}, {"order": "parallel spins", "energy_meV_per_magnetic_atom": 0}, {"order": "spins opposed in all of the Co–Co pairs at 3.06 Å, none at 5.04 Å and none at 5.94 Å", "energy_meV_per_magnetic_atom": 19.1}]}, "ground_state": {"method": "r²SCAN", "program": "dft", "energy_above_hull_meV_per_atom": 19}, "notes_on_the_results": {"notes": ["By their coarse meshes of k-points, the list's energies can be several meV off.", "Spins are opposed in half of the Co–Co pairs at 2.99 Å and in all at 4.16 Å. The spins form (110) layers 1.4 to 2.4 Å apart, two up and two down.", "This is the lowest state found from 13 collinear starts. The list's distances and energies, per Co, are from rougher runs with fewer k-points, on the structure relaxed from parallel spins. With the two compared states relaxed and with the full k-points, this state lies 19.6 meV per Co below parallel spins. The list leaves out further states, from +7.4 up."]}}